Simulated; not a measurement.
{"molecule": "SiHF", "what": "The cross section and rate for the ionisation of fluorosilylene by electrons, with its polarisability, in the gas", "formula": "HFSi", "about": "Each species is calculated as one molecule in vacuum, in its lowest form found. Molecules are chosen to fill series, and some have never been made.", "series": ["The ions of MHF, in the gas", "The ions of SiFX, in the gas", "The ions of SiHX, in the gas", "The ions of SiHₙF, in the gas", "The ions of SiH₂₋ₙFₙ, in the gas", "The ions of SiHFₙ, in the gas", "The ions of SiHFClₙ, in the gas", "The ions of SiHFBrₙ, in the gas", "The ions of SiHFIₙ, in the gas"], "method": {"structure": "The lowest form found of the neutral, a singlet, from starts that the learned potential OrbMol-v2 proposed. It was relaxed in ωB97X-D3(BJ), in PySCF.", "cross_section": "The binary-encounter-Bethe (BEB) model of Kim and Rudd (Phys. Rev. A 50, 3954), a formula with no fitted constant, on the binding and kinetic energies of Hartree–Fock orbitals from PySCF 2.15.1. Those are in def2-TZVP. The level with the largest share (96%) of the orbital that ωB97X-D3(BJ)'s ion lacks is moved to ωB97M-V's vertical ionisation energy, as is any that lies above that, and the others keep Hartree–Fock's energies, which are often too deep. The rates depend strongly on those levels, so they're rougher than the peak. It's the total over all the ions that a collision gives, but leaves out excitation followed by autoionisation. Orbitals of like energies are listed together. Atoms beyond Ne have that basis uncontracted, and SBKJC core potentials, after Huo and Kim (Chem. Phys. Lett. 319, 576). Ionisation from those cores is left out.", "on_G₀W₀'s_levels": "The same sum, on ωB97X-D3(BJ)'s orbitals in that basis, with their binding energies from PySCF's G₀W₀ (density-fitted, by analytic continuation), and with no level moved. Each estimates a band of the photoelectron spectrum, without spin–orbit coupling, though beyond about 20 eV a real band often breaks up into satellites. Levels that DFT puts deeper than 40 eV only keep DFT's energies, and are marked so. A level's make-up is Löwdin's, in the free atoms' orbitals.", "dipole_and_polarisability": "ωB97M-V without its VV10 term, in PySCF, with all electrons in x2c-TZVPPall and diffuse functions. The polarisability is the electronic part alone, from the dipole in small static fields."}, "checks_against_measurements": ["On 13 measured peak cross sections of main-group molecules (etchants, CO2 and halides of Si, Ga, Ge and Sn), BEB on Hartree–Fock's levels is off by a mean of 1.54 Å² (20.6%), and it misses the limits that were set beforehand (20% in values, 50% in their differences, and 85% of those with the right sign). Its mean signed error is -9.8%, and its largest is 3.71 Å². Its differences between related molecules are 38% off, and 10 of the 11 that are clearly not zero have the right sign. On those 13, BEB on G₀W₀'s levels is off by 22.7%, and misses the limits too. On 7 more (alcohols, oxides of nitrogen and C2H2), which are too few to judge, the two are off by 12.5% and 20.6%, or 16.1% and 19.5% with a rough value for SiMe4.", "The rates, and the cross sections away from the peak, aren't checked.", "On 240 measured photoelectron bands up to 20 eV, of 50 small closed-shell molecules with no metal (matched in order), G₀W₀ is off by a mean of 0.24 eV (1.6%) and at most 1.0 eV, which passes the limit of 3% that was set beforehand. On 58 measured first bands of closed shells, many with heavy atoms, G₀W₀ is off by a mean of 0.15 eV (1.3%) and at most 0.5 eV, which passes the limit of 3% that was set beforehand. Radicals' aren't checked.", "On 16 measured polarisabilities (of hydrides, halides, three metallocenes and OsO4), ωB97M-V is off by a mean of 0.31 Å³ (3.6%), which passes the limit of 6% that was set beforehand, as do its trends. Its mean signed error is -2.2%, and its largest is 0.93 Å³. Its differences between related molecules are 11% off, and 23 of the 23 that are clearly not zero have the right sign."], "vertical_ionisation_energy_eV": {"ωB97M-V": 9.67, "PBE0-D3(BJ)": 9.57, "r²SCAN-D4": 9.45, "B2GP-PLYP-D3(BJ)": 9.59, "CCSD(T)": 9.76}, "Hartree–Fock_orbitals_[binding_eV,kinetic_eV,electrons]": [[9.5, 16.8, 2, "moved to the ionisation energy"], [15.4, 29.2, 2], [17.9, 78.8, 2], [18.3, 77.0, 2], [20.7, 63.6, 2], [43.2, 102.7, 2], [715.4, 1013.4, 2]], "BEB_cross_section_Å²": {"10 eV": 0.0653, "12 eV": 0.476, "15 eV": 1.01, "20 eV": 1.91, "30 eV": 3.3, "50 eV": 4.33, "70 eV": 4.53, "100 eV": 4.39, "200 eV": 3.51, "500 eV": 2.1, "1000 eV": 1.28}, "its_peak": {"eV": 72, "Å²": 4.53}, "BEB_rate_coefficient_for_Maxwellian_electrons_m³_per_s": {"kT = 2 eV": {"value": 2e-16, "with_the_methods'_highest_and_lowest_ionisation_energies": [1.9e-16, 2.3e-16]}, "kT = 3 eV": {"value": 1.4e-15, "with_the_methods'_highest_and_lowest_ionisation_energies": [1.3e-15, 1.5e-15]}, "kT = 5 eV": {"value": 7.6e-15, "with_the_methods'_highest_and_lowest_ionisation_energies": [7.4e-15, 8.1e-15]}, "kT = 10 eV": {"value": 3.5e-14, "with_the_methods'_highest_and_lowest_ionisation_energies": [3.4e-14, 3.6e-14]}}, "on_G₀W₀'s_levels": {"G₀W₀_levels_[binding_eV,kinetic_eV,electrons,make-up]": [[9.8, 20.1, 2, "44% Si 3p, 27% Si 3s"], [14.7, 43.5, 2, "40% F 2p, 26% H 1s"], [16.0, 78.5, 2, "93% F 2p"], [16.3, 70.6, 2, "81% F 2p"], [18.8, 55.4, 2, "60% F 2p, 26% Si 3s"], [37.3, 103.0, 2, "87% F 2s"], [673.8, 1012.9, 2, "100% F 1s", "DFT's"]], "BEB_cross_section_Å²": {"10 eV": 0.0431, "12 eV": 0.413, "15 eV": 0.921, "20 eV": 1.93, "30 eV": 3.41, "50 eV": 4.54, "70 eV": 4.79, "100 eV": 4.67, "200 eV": 3.77, "500 eV": 2.26, "1000 eV": 1.38}, "its_peak": {"eV": 74, "Å²": 4.79}, "BEB_rate_coefficient_for_Maxwellian_electrons_m³_per_s": {"kT = 2 eV": 1.8e-16, "kT = 3 eV": 1.3e-15, "kT = 5 eV": 7.4e-15, "kT = 10 eV": 3.5e-14}, "agreement": "Its first level, at 9.76 eV, is 1% above ωB97M-V's vertical ionisation energy. Its peak is 6% above that on Hartree–Fock's levels, and its rate at kT = 3 eV is 7% below theirs."}, "in_ωB97M-V": {"dipole_moment_D": 1.05, "mean_polarisability_Å³": 4.79}, "atoms_in_ωB97X-D3(BJ)_Å": "Si 0.000 0.000 0.000; H 0.091 0.684 1.370; F 1.594 -0.095 -0.259", "run_times": ["ωB97X-D3(BJ) relaxations of a neutral species, with its vibrations, and its single points in four functionals and with spin–orbit coupling, and its ions at that structure, its Hartree–Fock orbitals and its dipole in small fields, in PySCF (3 atoms): 51 s on 4 vCPUs (AMD EPYC).", "ωB97X-D3(BJ) single points of a neutral and its cation, with the neutral's Hartree–Fock orbitals and G0W0 levels, in PySCF (3 atoms): 13 s on 4 vCPUs (AMD EPYC)."]}